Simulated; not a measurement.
{"formula": "Pd15CuBi4", "space_group": "P4/mmm", "property": "electric field gradients and quadrupole couplings", "method": {"name": "r²SCAN", "program": "dft", "known_error": "In our tests on 74 crystals, 83 quadrupole couplings of various elements lay typically 10% from the measured ones, and within 25% four times in five, though small ones can be far off."}, "notes": ["Spin–orbit coupling is left out, which can move the gradients at and beside Bi. In our tests it moved some heavy elements' by next to nothing, and Bi's in Bi₂Se₃ by over half."], "caution": "Some of these results are doubtful; see the notes after them.", "values": {"sites": null}, "structure": {"cell": {"a": 4.074, "c": 20.04}, "sites": [["Pd", "1a", 0, 0, 0], ["Pd", "2e", 0, 0.5, 0.5], ["Pd", "2g", 0, 0, 0.197], ["Pd", "2g", 0, 0, 0.399], ["Pd", "4i", 0, 0.5, 0.0892], ["Pd", "4i", 0, 0.5, 0.2955], ["Cu", "1c", 0.5, 0.5, 0], ["Bi", "2h", 0.5, 0.5, 0.1838], ["Bi", "2h", 0.5, 0.5, 0.3952]], "relaxed_in": "r²SCAN", "starting_structure": "a calculated one from the Alexandria database"}, "ground_state": {"method": "r²SCAN", "program": "dft", "energy_above_hull_meV_per_atom": 12, "magnetic_order": "none"}, "notes_on_the_results": {"notes": ["The gradients are for atoms at rest. Vzz is the tensor's principal value of largest size, in 10²¹ V/m², and η its asymmetry. C_Q is the size of eQVzz/h, for ²⁰⁹Bi, which has spin 9/2 and Q = −422 mb (arXiv:2503.19488). A site's number counts its element's sites in the structure's order. None is given as a value, since a gradient at Bi didn't settle.", "The gradient at Bi1 didn't settle, since its Vzz of about −0.87 changes by 0.25 on a coarser mesh of k-points.", "At Bi2, Vzz = +1.68 along c and η = 0, so ²⁰⁹Bi has C_Q = 17.2 MHz and its highest NQR line at 2.86 MHz. A coarser mesh of k-points changes it by 8%.", "By Löwdin's projections, Bi2's p orbital along the axis of Vzz holds 0.99 electrons, and the two across it 1.00 each on average. These counts move charge from anions to cations, so they compare only between sites with like neighbours, and to about 0.03 electron. In our tests an imbalance of under 0.2 electron followed the gradient poorly.", "Vzz at other sites: Pd1 −1.28, Pd2 −8.05, Pd3 −8.53, Pd4 −8.38, Pd5 −5.02, Pd6 −8.29, Cu +0.87.", "At another element's site that isn't called unsure, a coarser mesh of k-points may change the gradient by up to a quarter, or by 0.04 × 10²¹ V/m² where it is small."]}, "run_times": {"this_property": ["r²SCAN single point with electric field gradients, 2 runs (20 atoms, 800 eV cutoff): 29 s (288 k-points) and 53 s (576 k-points) on 16 vCPUs (AMD EPYC).", "r²SCAN single point (20 atoms, 676 k-points): 92 s on 16 vCPUs (Intel Xeon).", "Together these used 46 vCPU-minutes."]}}